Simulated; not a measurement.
{"formula": "Ca2PdPt2", "space_group": "C2/c", "property": "optical response and colour of a metal", "method": {"name": "r²SCAN", "program": "dft", "known_error": "In our tests on 21 metals, its reflectance near 633 nm missed the measured one by 4 percentage points in the median, but by 19 to 28 in copper, TiN and AuAl₂, and in an earlier test by 38 in VN."}, "notes": ["The spectrum is that of independent particles, without local fields or spin–orbit coupling. The free electrons' damping isn't calculated, but taken as 0.1 eV. The transitions between bands are smeared by 0.1 eV, and their lifetimes, which would smooth peaks and dips, are left out.", "A reflectance is a flat surface's at normal incidence, and the colour is that of its mirror reflection in daylight. They and ε are means over polarisations. The film is free-standing and has that mean ε, and the sunlight is AM1.5G. The sphere is far smaller than the wavelength, and a value for a range is a mean over photon energy.", "The lowest plasmon is taken as the first energy at which ε₁ rises through zero with an ε₂ under 2, or under 5 if that zero is sharp. The strongest peak of energy loss can lie far higher."], "structure": {"cell": {"a": 9.474, "b": 5.474, "c": 8.289, "beta": 104.85}, "sites": [["Ca", "8f", 0.1512, 0.139, 0.1545], ["Pd", "4e", 0, 0.6686, 0.25], ["Pt", "8f", 0.1298, 0.3674, 0.5028]], "relaxed_in": "r²SCAN", "starting_structure": "a calculated one from the Alexandria database"}, "values": {"unscreened_plasma_energy_of_free_electrons_eV": 3.19, "least_unscreened_plasma_energy_over_polarisations_eV": 2.59, "polarisation_of_plasmon_and_onset": "in the direction in which the crystal conducts best", "lowest_plasmon_eV": 7.94, "interband_onset_eV": null, "reflectance_percent": {"450 nm": 44, "550 nm": 50, "633 nm": 51, "650 nm": 51}, "permittivity_at_633_nm": {"ε1": -0.44, "ε2": 18}, "interband_ε2": {"0.5 eV": 40, "0.75 eV": 29, "1 eV": 26, "1.25 eV": 19, "1.5 eV": 19, "2 eV": 17, "3 eV": 10, "5 eV": 6.5}, "plasmonic_quality_−ε1/ε2_at_633_nm": 0.02, "colour_CIELAB": {"L*": 76, "a*": 1, "b*": 5, "C*": 6}, "sunlight_absorbed_by_an_opaque_piece_percent": 47, "daylight_through_a_10_nm_film_percent": 31, "width_of_hyperbolic_range_eV": 0.0, "absorption_of_a_small_sphere_in_water_um2_per_um3": {"400 to 700 nm": 19, "700 to 1350 nm": 6.7}, "mean_interband_ε2_from_800_to_2500_nm": 25}, "ground_state": {"method": "r²SCAN", "program": "dft", "energy_above_hull_meV_per_atom": 45, "magnetic_order": "none"}, "notes_on_the_results": {"notes": ["The free electrons' plasma energy is 3.19 eV (3.9 at 11° from a, 2.9 along b and 2.6 at 26° from c). The plasmon is given for light polarised in the direction in which the crystal conducts best. With the transitions between bands, the lowest plasmon lies at 7.94 eV, where that polarisation's ε₁ rises through zero and ε₂, with the free electrons' part, is 1.9.", "For light polarised in the direction in which the crystal conducts best, the ε₂ of the transitions between bands is already over 1 at 0.3 eV, the lowest energy that is looked at, so no onset is given. A clear window, in which it stays under 1 just above the plasmon, is looked for only where the plasmon lies under 5 eV.", "At 633 nm, by axis, ε is −4.4 + 23i at 25° from c, 1.2 + 16i at 40° from a and 1.9 + 14i along b. Depending on the polarisation, the reflectance runs from 46 to 60%, a contrast of 14 points.", "The absorption of a small sphere of it in water has no strong, clear peak between 0.5 and 5 eV, but rises to 76 μm² per μm³ by 5 eV. The sphere's plasmon needs ε₁ near −3.5 and a small ε₂.", "From 0.53 eV to 5.20 eV, ε₁ is negative for one polarisation and positive for another, and that is the widest of several such stretches. But to count as hyperbolic it has to be larger in size than ε₂ in both, and no such range is 0.05 eV wide. Within that stretch it comes nearest at 1.32 eV, where ε is −7.8 + 19i nearly perpendicular to the bc plane and 6.1 + 17i along b.", "The remaining notes are on the crystal's structure and ground state.", "Another structure of this formula, one from Alexandria in space group Immm, lies 42 meV per atom below the crystal."]}, "run_times": {"this_property": ["r²SCAN single point with independent-particle optics (10 atoms, 288 k-points, 144-point k-mesh for the optics, 186 bands, k·p interpolation between the k-points): 82 s on 16 vCPUs (AMD EPYC)."]}}